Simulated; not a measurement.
{"formula": "SrCaAg2", "space_group": "Amm2", "property": "relaxed structure and formation energy", "method": {"name": "r²SCAN", "program": "dft", "known_error": "On alloys and other crystals with few anions or none in our tests, it missed measured formation enthalpies by 0.05 eV per atom and volumes by 1.5% on average. Its competing phases and elements may have used any of our builds. Put on one zero, their energies agreed within 0.13 meV per atom in nine of ten, but about one magnetic run in fifty ended in another state."}, "notes": ["A learned potential took the relaxation's first steps, and DFT finished it. No distortion of lower symmetry was looked for, except any that an order of spins or orbitals brings, so the crystal may be unstable against one.", "The hull is built from a list of measured and predicted phases of these elements, in the same method. Most of those were relaxed by a learned potential and then loosely by DFT, which in a few left the potential's cell as it was.", "In our tests the cohesive energies of 22 transition metals missed by 0.4 eV per atom on average, and a compound carries its elements' errors in proportion.", "The states at the Fermi level are averaged over about 0.1 eV.", "A label such as Ag1 counts that element's sites, in the structure's order.", "The formation energy is relative to fcc Sr (ferromagnetic in r²SCAN, unlike the real metal; the moments lower that metal by about 8 meV per Sr atom), fcc Ca and fcc Ag.", "Our list of phases has no other structure of this formula, so none was compared."], "values": {"formation_energy_eV_per_atom": -0.287, "energy_above_hull_meV_per_atom": 12, "cohesive_energy_eV_per_atom": 2.69, "band_gap_eV": 0.0, "states_at_fermi_level_per_eV_per_atom": 0.62, "unenhanced_sommerfeld_coefficient_mJ_per_K2_per_mol_of_atoms": 1.47, "density_g_per_cm3": 4.87, "volume_Å3_per_atom": 29.25, "magnetic_order": "none", "dimensions_of_bonding": 3, "is_polar": true, "nearest_neighbours_Å": {"Ag–Ag": 2.86, "Ca–Ag": 3.2, "Sr–Ag": 3.29}, "neighbours": {"Sr": "7 Ag (1 at 3.29 and 6 at 3.30 Å) and 6 Ca (2 at 4.02 and 4 at 4.07 Å)", "Ca": "7 Ag (2 at 3.20, 4 at 3.27 and 1 at 3.43 Å) and 6 Sr (2 at 4.02 and 4 at 4.07 Å)", "Ag1": "2 Ag at 2.86 Å (111° apart), 4 Ca at 3.27 Å and 3 Sr (1 at 3.29 and 2 at 3.30 Å)", "Ag2": "2 Ag at 2.86 Å (111° apart), 3 Ca (2 at 3.20 and 1 at 3.43 Å) and 4 Sr at 3.30 Å"}, "lowest_mixture_of_other_formulas": [{"formula": "CaAg", "space_group": "Pnma", "share_of_atoms": 0.5, "formation_energy_eV_per_atom": -0.308, "structure_is_by_analogy": true}, {"formula": "SrAg", "space_group": "Pnma", "share_of_atoms": 0.5, "formation_energy_eV_per_atom": -0.29, "structure_is_from": "the Materials Project"}], "energy_above_that_mixture_meV_per_atom": 12}, "structure": {"cell": {"a": 4.699, "b": 4.289, "c": 11.609}, "sites": [["Sr", "2a", 0, 0, 0], ["Ca", "2b", 0.5, 0, 0.2812], ["Ag", "2a", 0, 0, 0.7166], ["Ag", "2b", 0.5, 0, 0.5765]], "relaxed_in": "r²SCAN", "before_relaxation": {"source": "a calculated one from the Alexandria database", "space_group": "Amm2", "cell": {"a": 4.856, "b": 4.153, "c": 11.742}, "sites": [["Sr", "2a", 0, 0, 0], ["Ca", "2b", 0.5, 0, 0.2812], ["Ag", "2a", 0, 0, 0.7189], ["Ag", "2b", 0.5, 0, 0.5743]]}}, "notes_on_the_results": {"notes": ["The CaAg in the mixture lies 2 meV per atom below a measured form, which is in space group Cmcm (COD 1509163).", "The relaxed crystal is itself among the listed phases, one from Alexandria.", "No lower state came from starting with parallel spins."]}, "run_times": {"relaxation_and_ground_state": ["The learned potential PET-MAD, first guess at the structure, which DFT may not use (4 atoms): 12 s on 4 vCPUs (AMD EPYC).", "r²SCAN single point, 4 runs (4 atoms): from 6 s (270 k-points, light settings) to 11 s (270 k-points, spin-polarised, light settings) on 4 vCPUs (AMD EPYC), summing to 34 s.", "r²SCAN relaxation (4 atoms, 320 k-points, 4 steps): 10 s on 4 vCPUs (AMD EPYC).", "r²SCAN relaxation (4 atoms, 1,920 k-points, 5 steps): 21 s on 16 vCPUs (AMD EPYC).", "r²SCAN single point with band energies (4 atoms, 420 k-points, bands at 302 k-points): 17 s on 4 vCPUs (AMD EPYC).", "Together these used 10 vCPU-minutes."]}}